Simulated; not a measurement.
{"formula": "Cu2GeS3", "space_group": "Cc", "property": "point defect", "of": {"defect": "Ge on S's site", "site": ["S", "4a", 0.3796, 0.0824, 0.1328]}, "method": {"name": "r²SCAN supercell at one k-point, searched from several starting structures in PBEsol, corrected for its size, and set against HSE06's band edges", "program": "VASP 6.6.1, with our DFT code for the band edges and the permittivity, and pydefect 0.10.1 for the correction", "known_error": "This sort of defect wasn't checked systematically, but donors' levels deeper than 0.1 eV were 0.4 eV from measured ones on average, and anion vacancies' 0.6 eV; formation energies were 0.5 eV off for Schottky and Frenkel pairs, nearly all in halides, and a like calculation of neutral oxygen vacancies was 0.8 eV off."}, "notes": ["Only the nearest neighbours are listed, so longer bonds may be left out.", "The remaining notes are on the crystal's structure and ground state.", "r²SCAN puts Cu's and Ag's filled d levels too high, so such a compound's gap is typically 0.6 to 1.1 eV too narrow, and can close."], "caution": "Some of these results are doubtful; see the notes after them.", "structure": {"cell": {"a": 6.423, "b": 11.211, "c": 6.443, "beta": 109.05}, "sites": [["Cu", "4a", 0, 0.0848, 0], ["Cu", "4a", 0.0043, 0.2521, 0.4993], ["Ge", "4a", 0.02, 0.4126, 0.0186], ["S", "4a", 0.3796, 0.0824, 0.1328], ["S", "4a", 0.3807, 0.2471, 0.6259], ["S", "4a", 0.384, 0.4155, 0.1243]], "relaxed_in": "r²SCAN", "starting_structure": "a calculated one from the Materials Project"}, "values": {"host_band_gap_eV": 1.19, "stable_charges": [0, -1], "further_charges_may_be_stable": true, "transition_levels": [{"charges": "0/-1", "above_valence_band_eV": null, "below_conduction_band_eV": null}], "formation_energy_with_fermi_level_at_valence_band_top_eV": {"0": null, "-1": 1.74, "-2": 2.99}, "formation_energy_with_fermi_level_in_mid_gap_eV": 1.14, "growth_for_these_energies": {"favours_the_defect": "most", "chemical_potentials_from_elements_at_0_K_eV": {"Ge": 0.0, "S": -0.6}, "in_equilibrium_with": ["the phases into which the crystal would decompose, in its place", "elemental Ge", "solid Cu₅Ge₂S₇ (structure by analogy)"]}, "unpaired_electrons": {"-1": 1}}, "ground_state": {"method": "r²SCAN", "program": "our DFT code", "energy_above_hull_meV_per_atom": 9, "magnetic_order": "none"}, "notes_on_the_results": {"notes": ["Charges from 0 to −2 were calculated, in a supercell of 48 atoms whose images lie 9.8 Å apart. There, at one mean-value k-point, away from Γ, VASP relaxed eight defect structures with PBEsol, and then, with r²SCAN, the best at each charge that the defect held. A relaxation stops, often at its first step in the second functional, once it is predicted to gain under 4 meV more in the first or 8 meV in the second, and that gain is counted. One that runs out of steps may have up to 50 meV left. The size correction (after Kumagai and Oba) uses a static permittivity of 10.9 to 13.5 by axis, from our DFT code's perturbation theory with r²SCAN. That functional gives this crystal a direct gap of only 0.43 eV, so the permittivity is a rough one, from a coarse k-mesh that avoids the points of high symmetry. Of three sites it is on the one that is lowest at a charge of −2, by 0.71 and 0.91 eV in PBEsol. Its other charges were started only there, and on another site its levels may differ.", "Aligned by the mean electrostatic potential, HSE06's valence-band top lies 0.62 eV below r²SCAN's, and its conduction-band bottom 0.12 eV above r²SCAN's, whose gap is 0.45 eV with the supercell's settings. Unless it is said below, a deep level stays put while those edges move, so its depth changes by that edge's shift.", "The level (0/−1) isn't given: a further hole may well be held like the one before it, but this method can't show how deeply. It isn't known whether the defect can turn positive.", "At a charge of −1, with one unpaired electron and 56% of the atoms' spin on one Ge and two Cu, it has 2 Cu at 2.36 Å and 2 Ge at 2.43 Å, where S had 2 Cu at 2.30 Å and 2 Ge at 2.33 to 2.35 Å, and lies 0.3 Å off the site.", "These energies put the crystal 9 meV per atom above its competing phases of other formulas, which is within the functional's error, so it is taken as level with them, which narrows the chemical potentials' range or fixes them.", "These numbers aren't settled, and are only for information. With the Fermi level at the valence-band top, the formation energy came out at 1.68 eV or less at a charge of 0. A bound isn't a run's energy, but that of the next charge with a weakly bound carrier added."]}, "run_times": {"this_property": ["Our DFT code, r²SCAN single point (12 atoms, 36 k-points): 11 s on 4 vCPUs (AMD EPYC).", "Our DFT code, HSE06 single point with band energies (12 atoms, 80 k-points, bands at 3 k-points): 2.4 min on 16 vCPUs (AMD EPYC).", "Our DFT code, r²SCAN single point with band energies (12 atoms, 100 k-points, bands at 4 k-points): 19 s on 4 vCPUs (AMD EPYC).", "Our DFT code, r²SCAN DFPT permittivity and Born charges with their ground state (12 atoms, 36 k-points): 2.9 min on 16 vCPUs (AMD EPYC).", "Our DFT code, r²SCAN DFPT Γ-point phonons with their ground state (12 atoms, 36 k-points): 16 min on 16 vCPUs (AMD EPYC).", "pydefect, finite-size charge corrections, 7 runs: 2 to 3 s each on 4 vCPUs (AMD EPYC), summing to 19 s.", "Its runs, timed or not, include those on the perfect crystal, and any on an element, but not those behind its hull of competing phases."]}}